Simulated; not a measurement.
{"formula": "Ag2SiS3", "space_group": "P2_1/c", "property": "elastic stiffness", "method": {"name": "r²SCAN, from the stresses under strains of about 1% with the atoms relaxed, at 0 K", "program": "dft", "known_error": "In our tests of r²SCAN on semiconductors and insulators without moments, the bulk modulus was typically 6% from the measured one (167 crystals), and the shear modulus 4%, mostly too high (57)."}, "notes": ["The constants are the independent ones, in Voigt's notation, with x along a and y in the plane of a and b.", "The first three moduli are a polycrystal's, as Hill's means of Reuss's and Voigt's bounds, and they give the sound speeds and the Debye temperature. The hydrostatic bulk modulus is a single crystal's, in the limit of zero pressure. The minimum conductivity is Cahill's estimate of what vibrations alone would carry in the same solid fully disordered, at high temperature, and isn't the crystal's.", "An elastically stable crystal can still have unstable vibrations.", "The remaining notes are on the crystal's structure and ground state.", "r²SCAN puts Cu's and Ag's filled d levels too high, so such a compound's gap is typically 0.6 to 1.1 eV too narrow, and can close."], "caution": "The crystal's structure or ground state is in some doubt; see the notes after the results.", "values": {"bulk_modulus_GPa": 42.0, "shear_modulus_GPa": 13.8, "young_modulus_GPa": 37.3, "poisson_ratio": 0.35, "elastically_stable": true, "elastic_constants_GPa": {"C11": 59.2, "C12": 37.2, "C13": 32.0, "C22": 66.7, "C23": 33.4, "C33": 53.0, "C44": 15.4, "C55": 14.3, "C66": 14.8, "C15": 5.3, "C25": 4.0, "C35": 1.0, "C46": 1.6}, "density_g_per_cm3": 4.38, "hydrostatic_bulk_modulus_GPa": 41.3, "bulk_modulus_bounds_GPa": [41.3, 42.7], "shear_modulus_bounds_GPa": [13.6, 14.0], "universal_anisotropy_index": 0.19, "bulk_over_shear_modulus": 3.05, "young_moduli_along_x_y_z_GPa": [32.7, 38.2, 31.3], "linear_compressibilities_along_x_y_z_per_TPa": [8.25, 5.42, 10.6], "longitudinal_sound_speed_km_per_s": 3.71, "transverse_sound_speed_km_per_s": 1.77, "mean_sound_speed_km_per_s": 2.0, "debye_temperature_K": 214, "minimum_lattice_thermal_conductivity_W_per_m_K": 0.52}, "measured": ["Measured: density 4.3988 g/cm³ (monoclinic, calculated from X-ray cell)."], "structure": {"cell": {"a": 6.642, "b": 6.657, "c": 13.241, "beta": 118.19}, "sites": [["Ag", "4e", 0.0089, 0.1092, 0.3931], ["Ag", "4e", 0.2559, 0.5299, 0.7522], ["Si", "4e", 0.3447, 0.6547, 0.4995], ["S", "4e", 0.0589, 0.7499, 0.3485], ["S", "4e", 0.3478, 0.1705, 0.0199], ["S", "4e", 0.391, 0.7035, 0.1501]], "relaxed_in": "r²SCAN", "starting_structure": "a calculated one from the Materials Project"}, "ground_state": {"method": "r²SCAN", "program": "dft", "energy_above_hull_meV_per_atom": 3, "magnetic_order": "none"}, "notes_on_the_results": {"notes": ["The remaining notes are on the crystal's structure and ground state.", "Learned potentials relaxed some other structures of this formula and put them higher, and DFT didn't calculate them, so one may still be lower."]}, "run_times": {"this_property": ["r²SCAN relaxation in a fixed cell for the elastic constants, 9 runs (24 atoms, 36 k-points): from 24 s (5 steps) to 2.1 min (7 steps) on 16 vCPUs, summing to 8.0 min."]}}